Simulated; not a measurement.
{"formula": "V3Co2Ga2", "space_group": "R-3m", "property": "plasma frequency and Fermi velocity", "method": {"name": "r²SCAN", "program": "The DFT code and BoltzTraP2 26.3.1", "known_error": "In our tests on 28 metals, its plasma frequencies missed the measured ones by 13% in the median and were mostly too high, most of all in the magnets Fe and FeSn, at 1.7 and 2.6 times the measured."}, "notes": ["BoltzTraP2 interpolated the bands from 338 irreducible k-points. The sums over the Fermi surface are at 300 K, without spin–orbit coupling. The plasma frequency is Drude's, unscreened. All electrons are taken to have one mean free path λ, which isn't calculated. Correlations that make electrons heavier are left out.", "These are the figures of the magnetic order that is given, and can change much with that order.", "The remaining notes are on the crystal's structure and ground state.", "r²SCAN puts the magnetic metals Cr, Fe and Co too low in energy beside many of their compounds, so one that has been made can seem unstable, most of all where that element is among its competing phases.", "r²SCAN can give a metal moments that are too large, or that the real one lacks, and can choose the wrong order."], "structure": {"cell": {"a": 4.136, "c": 17.858}, "sites": [["V", "3a", 0, 0, 0], ["V", "6c", 0, 0, 0.1505], ["Co", "6c", 0, 0, 0.2847], ["Ga", "6c", 0, 0, 0.4222]], "relaxed_in": "r²SCAN", "starting_structure": "a calculated one from the Alexandria database"}, "values": {"plasma_frequency_eV": 2.31, "rms_fermi_velocity_1e5_m_per_s": 2.1, "resistivity_times_mean_free_path_1e-16_ohm_m2": 20.4, "lowest_plasma_frequency_eV": 1.7, "highest_plasma_frequency_eV": 2.55, "resistivity_times_mean_free_path_along_best_axis_1e-16_ohm_m2": 16.6, "resistivity_times_mean_free_path_along_worst_axis_1e-16_ohm_m2": 38.1}, "ground_state": {"method": "r²SCAN", "program": "dft", "energy_above_hull_meV_per_atom": 96, "magnetic_order": "antiferromagnetic"}, "notes_on_the_results": {"notes": ["The plasma frequency is 2.55 eV in the ab plane and 1.70 along c, with a root mean square of 2.31. On their own k-mesh, these sums have 0.58 states per eV and atom at the Fermi level.", "The resistivity times λ is 16.6 × 10⁻¹⁶ Ω m² in the ab plane and 38.1 along c, with a harmonic mean of 20.4."]}, "run_times": {"this_property": ["r²SCAN single point with band energies, 5 runs (14 atoms, 675 k-points, spin-polarised): from 17 s (bands at 49 k-points) to 75 s (bands at 338 k-points) on 16 vCPUs, summing to 3.5 min.", "BoltzTraP2, band interpolation and Boltzmann transport, 3 runs (14 atoms, 18 bands): from 7 s (49 irreducible k-points) to 7 s (338 irreducible k-points) on 4 vCPUs (Intel Xeon), summing to 21 s.", "Together these used 57 vCPU-minutes."]}}